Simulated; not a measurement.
{"formula": "Nb2Se2S", "space_group": "P2_1/m", "property": "orbital make-up of the electronic states", "method": {"name": "r²SCAN, with Löwdin's projections of the states", "program": "our DFT code", "known_error": "In our tests on 61 crystals, our DFT code and VASP agreed within 0.05 eV on a centre and 1 point on a share nine times in ten, but another choice of orbitals often changes a share by 10 to 60% of itself, and typically moves a centre by 0.1 eV, or by 0.3 for an early metal's d and 0.7 for a metal's p."}, "notes": ["Our DFT code projects the states on free atoms' orbitals, made orthogonal by Löwdin's method, and our own script averages over energy, so counts and shares are approximate.", "A shell's centre is the mean energy of the middle 80% of its filled states, over all its element's atoms, and its marks are the means around their 10% and 90% points. Its count includes its share of the bonds, so a formally empty shell has one too.", "Energies are from the Fermi level, and states are counted down to −17 eV. A shell may have gaps between its marks, so its centre is a mean and needn't be a level. Weight in a distant band can pull a mark far out, and the centre too.", "Densities of states are of both spins, and are converged to about 5%, except beside narrow peaks and in dips. Those at the Fermi level are averaged over about 0.1 eV, so beside a steep edge they take in its tail.", "The rest of the states lies in shells that aren't named, such as most elements' outer s, or in no orbital, as between the atoms. Most metals' empty p shells aren't projected on, so their neighbours' counts and shares take in part of that weight.", "These states are calculated without spin–orbit coupling, which would split Se 4p."], "structure": {"cell": {"a": 6.5, "b": 3.446, "c": 9.177, "beta": 104.91}, "sites": [["Nb", "2e", 0.1197, 0.25, 0.1367], ["Nb", "2e", 0.3251, 0.25, 0.5085], ["Se", "2e", 0.7263, 0.25, 0.0131], ["Se", "2e", 0.9706, 0.25, 0.6572], ["S", "2e", 0.5113, 0.25, 0.3082]], "relaxed_in": "r²SCAN", "starting_structure": "a calculated one, made by putting other elements into a structure from the Materials Project or the Crystallography Open Database and relaxing it with the learned potential PET-OMat"}, "values": {"filled_shells": {"Nb 4d": {"electrons_per_atom": 4.2, "centre_eV": -2.95, "lower_mark_eV": null, "upper_mark_eV": -0.5}, "Se 4p": {"electrons_per_atom": 4.4, "centre_eV": -3.77, "lower_mark_eV": -5.8, "upper_mark_eV": -1.9}, "S 3p": {"electrons_per_atom": 4.4, "centre_eV": -4.42, "lower_mark_eV": -6.0, "upper_mark_eV": -2.4}}, "states_at_the_fermi_level_per_eV_per_atom": 0.37, "mean_states_per_eV_per_atom_in_ranges_from_the_fermi_level": {"−1.5 to 0 eV": 0.51, "−0.3 to 0 eV": 0.41, "0 to 0.3 eV": 0.55, "0 to 1.5 eV": 0.41}, "shares_at_the_fermi_level_percent": {"Nb 4d": 75, "Se 4p": 17, "S 3p": 4, "the rest": 4}, "states_at_the_fermi_level_per_eV_per_atom_of_its_element": {"Nb 4d": 0.7, "Se 4p": 0.16, "S 3p": 0.072}}, "ground_state": {"method": "r²SCAN", "program": "our DFT code", "energy_above_hull_meV_per_atom": 38, "magnetic_order": "none"}, "notes_on_the_results": {"notes": ["Part of Nb 4d lies far down, among the s bands, which pull its lower mark down to −8.2 eV, so that isn't given as a value.", "Within 1.5 eV of the Fermi level the density of states, per eV and atom and averaged over about 0.1 eV, is highest (0.73) at −0.65 eV. It stays above half of that from −1.58 to −0.12 eV, which reaches beyond those 1.5 eV. Within 1.5 eV of the Fermi level it is lowest (0.18) at +0.55 eV."]}, "run_times": {"this_property": ["Our DFT code, r²SCAN single point with density of states (10 atoms, 240 k-points, 1,672-point k-mesh for the density of states): 42 s on 16 vCPUs (AMD EPYC)."]}}